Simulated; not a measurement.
{"formula": "Ca4MgAl2Si3O14", "space_group": "P1", "property": "surface energy and band edges", "of": {"face": "(1 0 0)", "terminations": ["2 Ca (out of 3 Ca), with O at 1.00 Å beneath it as cut", "Ca (out of 3 Ca), with Ca at 0.12 Å beneath it as cut"]}, "method": {"name": "r²SCAN on a slab, with HSE06 for the band edges that are marked so", "program": "dft", "known_error": "We haven't tested such a face's values against measurement."}, "notes": ["The cut shares one plane's atoms unevenly between the two sides, and a face that ends in a whole plane can have very different values.", "The cut breaks 23.3 Ca–O (2.35 to 2.79 Å) bonds per nm², besides 3.3 Ca–O (3.05 to 3.06 Å) contacts, for the two new faces together.", "The slab's two sides differ, so its energy and stress are their means, and any pair of numbers is in the order of the terminations.", "The slab is bare and stoichiometric. A learned potential (PET-OMat) chose its cut and starting positions, from which r²SCAN relaxed it, with its middle held. A reconstruction may have been missed.", "The remaining notes are on the crystal's structure and ground state.", "The gap in r²SCAN is typically 20 to 30% too narrow, by our tests."], "caution": "Some of these results are doubtful; see the notes after them.", "structure": {"cell": {"a": 5.023, "b": 7.742, "c": 7.777, "alpha": 90.12, "beta": 89.68, "gamma": 89.62}, "sites": [["Ca", "1a", 0, 0, 0], ["Ca", "1a", 0.0238, 0.3421, 0.332], ["Ca", "1a", 0.0233, 0.849, 0.5247], ["Ca", "1a", 0.0347, 0.5292, 0.8442], ["Mg", "1a", 0.5222, 0.1776, 0.6641], ["Al", "1a", 0.5291, 0.6765, 0.1741], ["Al", "1a", 0.5688, 0.8137, 0.8133], ["Si", "1a", 0.4626, 0.0313, 0.3042], ["Si", "1a", 0.4741, 0.3224, 0.0303], ["Si", "1a", 0.585, 0.5349, 0.5222], ["O", "1a", 0.2275, 0.8096, 0.8139], ["O", "1a", 0.266, 0.5389, 0.5169], ["O", "1a", 0.3056, 0.0904, 0.477], ["O", "1a", 0.3316, 0.2924, 0.8483], ["O", "1a", 0.3312, 0.4989, 0.1093], ["O", "1a", 0.3242, 0.8483, 0.2467], ["O", "1a", 0.3469, 0.168, 0.1556], ["O", "1a", 0.7083, 0.6628, 0.6683], ["O", "1a", 0.7283, 0.6058, 0.3442], ["O", "1a", 0.7257, 0.7455, 0.0046], ["O", "1a", 0.7294, 0.3513, 0.5545], ["O", "1a", 0.7383, 0.9995, 0.7567], ["O", "1a", 0.7804, 0.0276, 0.3053], ["O", "1a", 0.792, 0.3239, 0.039]], "relaxed_in": "r²SCAN", "starting_structure": "a calculated one from the Materials Project", "slab": {"atoms": 96, "thickness_A": 20.1, "surface_cell": {"a": 7.74, "b": 7.78, "gamma": 90.1}}}, "values": {"mean_surface_energy_J_per_m2": 1.13, "ionisation_energy_eV": null, "electron_affinity_eV": null, "mean_tensile_surface_stress_averaged_over_directions_N_per_m": -2.0, "outer_atoms_move_out_from_slab_middle_A": [{"Ca": -0.5}, {"Ca": -0.5}]}, "ground_state": {"method": "r²SCAN", "program": "dft", "energy_above_hull_meV_per_atom": 35, "magnetic_order": "none"}, "notes_on_the_results": {"notes": ["Those differ slightly, which adds to the error of any difference between the runs, and can by itself fail a check.", "Once relaxed, the slab seems to have an electric field inside, which tilts its levels from one face to the other. So its levels are unreliable, and aren't given as values."]}, "run_times": {"this_property": ["The learned potential PET-OMat, first guess at the structure, which DFT may not use (24 atoms): 20 s on 4 vCPUs (AMD EPYC).", "The learned potential PET-OMat, screening and relaxations of candidate slabs, 5 runs (at most 128 atoms): from 2.2 min (1 face) to 16 min (12 faces) on 16 vCPUs, summing to 36 min.", "r²SCAN single point, 21 runs: from 13 s (24 atoms, 48 k-points) to 6.7 min (72 atoms, 77 k-points, cell with vacuum) on 16 vCPUs, summing to 47 min.", "r²SCAN single point, 4 runs: from 31 s (24 atoms, 40 k-points) to 2.3 min (72 atoms, 9 k-points, cell with vacuum) on 4 vCPUs (Intel Xeon), summing to 4.2 min.", "r²SCAN single point (24 atoms, 637 k-points): 5 s on one H100 GPU.", "r²SCAN relaxation in a fixed cell, 5 runs (cell with vacuum): from 53 s (48 atoms, 12 k-points, 9 steps) to 5.5 min (72 atoms, 40 k-points, 8 steps) on 16 vCPUs, summing to 10 min.", "HSE06 single point with band energies (24 atoms, 16 k-points, bands at 1 k-point): 23 s on 16 vCPUs (Intel Xeon).", "r²SCAN single point with band energies, 2 runs (24 atoms, bands at 1 k-point): 19 s (16 k-points) and 25 s (24 k-points) on 4 vCPUs (Intel Xeon).", "r²SCAN single point with band energies (96 atoms, 9 k-points, bands at 20 k-points, cell with vacuum): 3.6 min on 16 vCPUs (Intel Xeon).", "HSE06 single point, 2 runs (cell with vacuum): 2.1 min (72 atoms, 4 k-points) and 2.9 min (48 atoms, 12 k-points) on 16 vCPUs (Intel Xeon).", "r²SCAN single point, 2 runs (96 atoms, cell with vacuum): 99 s (9 k-points) and 11 min (49 k-points) on 16 vCPUs (AMD EPYC).", "Together these used 31 vCPU-hours and 5 s of an H100.", "These runs were for 7 cuts of its faces together."]}}